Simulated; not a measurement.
{"formula": "NbO(PO4)", "space_group": "P4/n", "property": "Seebeck coefficient against doping and temperature", "of": {"carriers": "electrons"}, "method": {"name": "Boltzmann equation at a constant relaxation time, on HSE06's bands with spin–orbit coupling, as our own script fitted them to its levels and r²SCAN's", "program": "The DFT code and BoltzTraP2 26.3.1", "known_error": "In our only tests with gaps over 1 eV in r²SCAN, on three oxides and TiCoSb, whose gaps reach 2.2 eV, it fell short of all 14 measured coefficients, typically by a third."}, "notes": ["BoltzTraP2 interpolated the bands from 206 k-points that symmetry leaves distinct, and misses further points near the edges by about 2 meV.", "Each mass is that of one parabolic band with as many electrons and the same conductivity or Seebeck coefficient.", "The values without an axis are for grains of all orientations side by side.", "While one sign of carrier conducts, the coefficient depends on how the relaxation time changes with energy, and not on its length. The second set of values has scattering in proportion to the density of states, which in doped crystals missed measurements by more, nearly always falling short, and sometimes had the wrong sign.", "Doping only moves the Fermi level in the static crystal's bands, which is crude at 10²¹ per cm³. Phonon drag and polarons are left out, and whether the crystal can be so doped or so heated isn't calculated.", "The remaining notes are on the crystal's structure and ground state.", "In a wide-gap oxide of Ti, V, Nb, Ta, Mo or W, the gap in r²SCAN is typically 0 to 15% below the measured edge of absorption, by our tests."], "caution": "Some of these results are doubtful; see the notes after them.", "values": {"net_doping_per_cm3": [1e+18, 1e+19, 1e+20, 1e+21], "seebeck_coefficient_microvolt_per_K": {"300 K": [-688, -490, -295, -128], "600 K": [-790, -592, -395, -207], "900 K": [-842, -643, -445, -251]}, "seebeck_coefficient_with_scattering_by_density_of_states_microvolt_per_K": {"300 K": [-622, -424, -230, -63], "600 K": [-724, -525, -329, -147], "900 K": [-798, -600, -403, -217]}, "seebeck_coefficient_by_axis_microvolt_per_K": {"a": {"300 K": [-692, -494, -299, -132], "600 K": [-795, -597, -399, -211], "900 K": [-843, -644, -446, -252]}, "c": {"300 K": [-664, -466, -271, -96], "600 K": [-748, -550, -352, -162], "900 K": [-830, -633, -436, -250]}}, "conductivity_over_relaxation_time_1e18_per_ohm_m_s": {"300 K": [0.011, 0.11, 1.1, 9.8], "600 K": [0.0082, 0.082, 0.81, 7.5], "900 K": [0.0065, 0.065, 0.64, 6.1]}, "conductivity_over_relaxation_time_by_axis_1e18_per_ohm_m_s": {"a": {"300 K": [0.014, 0.14, 1.4, 13], "600 K": [0.011, 0.11, 1.1, 10], "900 K": [0.0089, 0.089, 0.88, 8.4]}, "c": {"300 K": [0.0043, 0.043, 0.41, 3.2], "600 K": [0.0024, 0.024, 0.24, 1.9], "900 K": [0.0016, 0.016, 0.16, 1.4]}}, "fermi_level_above_the_conduction_band_bottom_eV": {"300 K": [-0.14, -0.08, -0.02, 0.07], "600 K": [-0.35, -0.23, -0.11, 0.02], "900 K": [-0.59, -0.41, -0.23, -0.04]}, "conductivity_mass_in_electron_masses": {"300 K": [2.6, 2.6, 2.6, 2.9], "600 K": [3.4, 3.4, 3.5, 3.8], "900 K": [4.3, 4.4, 4.4, 4.6]}, "seebeck_mass_in_electron_masses": {"300 K": [4.5, 4.5, 4.6, 4.9], "600 K": [5.0, 5.0, 5.0, 5.1], "900 K": [4.9, 4.9, 4.9, 4.9]}, "highest_power_factor_over_relaxation_time_1e10_W_per_m_K2_s": {"300 K": 16, "600 K": 32, "900 K": 38}, "doping_at_that_power_factor_per_cm3": {"300 K": 1e+21, "600 K": 1e+21, "900 K": 1e+21}, "seebeck_coefficient_at_that_power_factor_microvolt_per_K": {"300 K": -130, "600 K": -207, "900 K": -251}, "gap_of_these_bands_eV": 4.96}, "structure": {"origin_choice": 2, "cell": {"a": 6.419, "c": 4.103}, "sites": [["Nb", "2c", 0.25, 0.25, 0.2813], ["P", "2a", 0.25, 0.75, 0], ["O", "2c", 0.25, 0.25, 0.7098], ["O", "8g", 0.0561, 0.7302, 0.786]], "relaxed_in": "r²SCAN", "starting_structure": "a measured one from the Crystallography Open Database"}, "ground_state": {"method": "r²SCAN", "program": "dft", "energy_above_hull_meV_per_atom": 0, "magnetic_order": "none"}, "notes_on_the_results": {"notes": ["The bands are r²SCAN's, corrected by a fit to HSE06's own levels at 39 k-points. Near the edges the fit misses a point that is left out of it by about 3 meV, on average.", "The bands have a gap of 4.96 eV, against a gap of 3.82 eV in r²SCAN with spin–orbit coupling.", "Within 0.3 eV of their bottom, the conduction bands have minima at M (one valley, shared by 2 bands). Valleys with a barrier of under 15 meV between them count as one.", "The highest power factor is sought among the dopings of 10¹⁷ to 10²¹ per cm³ that give the coefficient the carriers' own sign, and leave the Fermi level within 0.5 eV of the gap. At 600 and 900 K it is still rising at one of those limits."]}, "run_times": {"this_property": ["r²SCAN+SOC single point with band energies, 5 runs (14 atoms, 54 k-points): from 5 s (bands at 4 k-points) to 29 s (bands at 106 k-points) on 16 vCPUs (Intel Xeon), summing to 80 s.", "Gaussian-process model of a hybrid's correction to the bands, 3 runs: 1 to 2 s each on 4 vCPUs (AMD EPYC), summing to 5 s.", "HSE06+SOC single point with band energies, 2 runs (14 atoms, 36 k-points, light settings): 42 s (bands at 12 k-points) and 78 s (bands at 18 k-points) on 16 vCPUs.", "BoltzTraP2, band interpolation and Boltzmann transport (14 atoms, 16 bands, 206 irreducible k-points): 6 s on 4 vCPUs (AMD EPYC).", "BoltzTraP2, band interpolation and search for valleys (14 atoms, 16 bands, 206 irreducible k-points): 2 s on 4 vCPUs (AMD EPYC).", "Together these used 54 vCPU-minutes."]}}